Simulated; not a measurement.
{"series": "MoF4*, on the clean faces of conductors", "what_changes": "the face", "about": "These values are gathered from the members' own records, and the series may have further members that aren't given here. A pair of members is compared in the methods that have both. The methods disagree on it if two put it in opposite orders, each by more than any stated margin, and it's otherwise too close to tell if one is within that margin. Signs are counted likewise. A percentage is null where the mean size is within the margin. Agreement between methods doesn't show that they're right.", "quantities": [{"quantity": "the energy of MoF4(g) → MoF4*, in eV", "methods_and_checks": ["Plane-wave PAW DFT. rev-vdW-DF2 made the structures and vibrations, from starts that learned potentials proposed, and r²SCAN+rVV10, optB88-vdW and RPBE are single points on those structures. optB88-vdW is close kin to rev-vdW-DF2, so their agreement shows little, and RPBE has no dispersion, so it binds large fragments too weakly. A star marks what is adsorbed. Each fragment is alone in its cell on a clean face, where a film that grows is crowded and rough. Energies are electronic, with no zero-point energy unless they say so. Against 9 binding energies of H, O and small molecules on Ru, Rh and Ir, derived from measurements, the mean absolute error was 0.33 eV (29% of the mean size) in rev-vdW-DF2, 0.49 (43%) in r²SCAN+rVV10, 0.33 (29%) in optB88-vdW and 0.29 (25%) in RPBE. In rev-vdW-DF2, all of them were too strong. RPBE's error is mostly that of NH₃ and two alkanes, which it binds too weakly or not at all. In rev-vdW-DF2, 7 differences between them of over 0.2 eV (0.61 on average) were 25% off, and 100% had the right sign. So rev-vdW-DF2 missed our pass mark (0.2 eV and 25%, with differences under 50% off and 85% right in sign). Trends between faces are barely tested. No measured case had a halogen, a precursor or a large ligand, or was on Mo or a compound. In all 26 whole reactions that were checked against tabulated enthalpies (of metal halides, carbonyls and RuO₄), all four methods put the way from the gaseous precursor to the film too far uphill, by a mean 1.6 to 1.9 eV a molecule (47% to 57% of the mean size). Their spread doesn't show this error, and how it's shared among the steps is unknown."], "members": [{"member": "Mo(110)", "rev-vdW-DF2": -4.34, "r²SCAN+rVV10": -4.5, "optB88-vdW": -4.35, "RPBE": -2.77}, {"member": "Mo(321)", "note": "In DFT 1 of its 4 starts didn't stay whole, and the lowest of those became MoF3* + F*, so this minimum may be a high and short-lived one, whose energy is no guide to how strongly the face binds it.", "rev-vdW-DF2": -5.27, "r²SCAN+rVV10": -5.53, "optB88-vdW": -5.25, "RPBE": -3.62}, {"member": "Mo₃Si(110)", "note": "It is 0.25 eV higher in rev-vdW-DF2 in the lowest pose found with no bond past the usual limit.", "rev-vdW-DF2": -3.41, "r²SCAN+rVV10": -3.32, "optB88-vdW": -3.36, "RPBE": -2.08}, {"member": "Mo₅Si₃(110)", "rev-vdW-DF2": -2.6, "r²SCAN+rVV10": -2.52, "optB88-vdW": -2.64, "RPBE": -1.23}, {"member": "hexagonal MoSi₂(10-11)", "note": "It moves an atom of the slab by 0.98 Å, so it doesn't simply lie on the face as that was cut.", "rev-vdW-DF2": -2.69, "r²SCAN+rVV10": -2.82, "optB88-vdW": -2.72, "RPBE": -1.17}, {"member": "tetragonal MoSi₂(110)", "rev-vdW-DF2": -4.05, "r²SCAN+rVV10": -4.04, "optB88-vdW": -4.06, "RPBE": -2.6}, {"member": "tetragonal MoSi₂(112)", "note": "In DFT 1 of its 4 starts didn't stay whole, and the lowest of those became MoF2* + 2 F*, so this minimum may be a high and short-lived one, whose energy is no guide to how strongly the face binds it.", "rev-vdW-DF2": -2.98, "r²SCAN+rVV10": -3.36, "optB88-vdW": -3.02, "RPBE": -1.91}, {"member": "β-Mo₂N(001)", "note": "It has a moment in r²SCAN+rVV10 that differs from rev-vdW-DF2's by over 2 μB, so that energy may include the slab's own magnetism.", "rev-vdW-DF2": -5.36, "r²SCAN+rVV10": -5.93, "optB88-vdW": -5.39, "RPBE": -3.66}], "agreement": {"margin": 0.05, "all methods but RPBE": {"on_each_member's_sign": {"agree": 8, "disagree": 0}, "on_each_pair's_order": {"agree": 27, "disagree": 0, "too_close_to_tell": 1}}, "all methods": {"on_each_member's_sign": {"agree": 8, "disagree": 0}, "on_each_pair's_order": {"agree": 25, "disagree": 1, "too_close_to_tell": 2}}, "r²SCAN+rVV10 against rev-vdW-DF2": {"on_each_member's_sign": {"agree": 8, "disagree": 0}, "on_each_pair's_order": {"agree": 27, "disagree": 0, "too_close_to_tell": 1}, "mean_difference": -0.165, "mean_absolute_difference_as_percent_of_the_mean_size": 5.5, "mean_absolute_difference_in_changes_between_members_as_percent_of_their_mean_size": 21.0}, "optB88-vdW against rev-vdW-DF2": {"on_each_member's_sign": {"agree": 8, "disagree": 0}, "on_each_pair's_order": {"agree": 28, "disagree": 0}, "mean_difference": -0.0112, "mean_absolute_difference_as_percent_of_the_mean_size": 0.7, "mean_absolute_difference_in_changes_between_members_as_percent_of_their_mean_size": 2.7}, "RPBE against rev-vdW-DF2": {"on_each_member's_sign": {"agree": 8, "disagree": 0}, "on_each_pair's_order": {"agree": 26, "disagree": 1, "too_close_to_tell": 1}, "mean_difference": 1.46, "mean_absolute_difference_as_percent_of_the_mean_size": 38.0, "mean_absolute_difference_in_changes_between_members_as_percent_of_their_mean_size": 18.1}}}]}